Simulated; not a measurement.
{"formula": "TiSi2", "space_group": "P6_222", "property": "surface energy and work function", "of": {"face": "(0 0 0 1)", "termination": "TiSi2, with TiSi2 at 2.18 Å beneath it as cut"}, "method": {"name": "r²SCAN on a slab", "program": "dft", "known_error": "In our r²SCAN tests, work functions were 0.2 eV too low on average and up to 0.7 (37 faces of 16 crystals), and five elements' mean surface energies within 21% of measurement; compounds' are untested."}, "notes": ["The surface stress is rough: in our test on one face of a metal, it went from 0.8 to 1.9 N/m with the mesh and the thickness.", "The cut breaks 20.8 Ti–Si (2.58 Å), 10.4 Si–Si (2.55 Å) and 10.4 Ti–Ti (3.21 Å) bonds per nm², for the two new faces together.", "The slab is bare and stoichiometric. A learned potential (PET-OMat) chose its cut and starting positions, from which r²SCAN relaxed it. A reconstruction may have been missed, and no other thickness was tried."], "values": {"surface_energy_J_per_m2": 1.88, "work_function_eV": 3.79, "tensile_surface_stress_averaged_over_directions_N_per_m": 3.3, "outer_atoms_move_out_from_slab_middle_A": {"Ti": 0.02, "Si": -0.05}}, "measured": ["Measured on TiSi2 (Fddd): work function 3.95 eV.", "Measured on TiSi2 (Fddd): work function 4 eV (approximate mid-value of reported values).", "Measured on TiSi2 (Fddd): work function 4 eV."], "structure": {"cell": {"a": 4.708, "c": 6.555}, "sites": [["Ti", "3c", 0.5, 0, 0], ["Si", "6i", 0.1615, 0.323, 0]], "relaxed_in": "r²SCAN", "starting_structure": "a calculated one from the Materials Cloud three-dimensional crystals database, as copied in the data set Massive Atomic Diversity", "slab": {"atoms": 18, "thickness_A": 13.1, "surface_cell": {"a": 4.71, "b": 4.71, "gamma": 120.0}}}, "ground_state": {"method": "r²SCAN", "program": "dft", "energy_above_hull_meV_per_atom": 38, "magnetic_order": "none"}, "notes_on_the_results": {"notes": ["The remaining notes are on the crystal's structure and ground state.", "The crystal lies 38 meV per atom above another structure of this formula, one from the Materials Project in space group Cmcm."]}, "run_times": {"this_property": ["The learned potential PET-OMat, first guess at the structure, which DFT may not use (9 atoms): 8 s on 4 vCPUs (Intel Xeon).", "The learned potential PET-OMat, screening and relaxations of candidate slabs, 3 runs (at most 112 atoms): from 23 s (1 face) to 5.4 min (14 faces) on 16 vCPUs, summing to 6.6 min.", "r²SCAN relaxation in a fixed cell, 5 runs (cell with vacuum): from 12 s (18 atoms, 64 k-points, 6 steps) to 53 s (54 atoms, 24 k-points, 7 steps) on 16 vCPUs (AMD EPYC), summing to 3.0 min.", "r²SCAN single point, 6 runs: from 12 s (18 atoms, 144 k-points, cell with vacuum) to 47 s (27 atoms, 84 k-points, cell with vacuum) on 16 vCPUs (AMD EPYC), summing to 3.6 min.", "r²SCAN single point, 3 runs (9 atoms): from 14 s (1,440 k-points) to 99 s (1,596 k-points) on 4 vCPUs (AMD EPYC), summing to 2.7 min.", "Together these used 3.7 vCPU-hours.", "These runs were for 5 cuts of its faces together."]}}